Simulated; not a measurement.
{"material": "amorphous Zr₀.₈Hf₀.₂O₁.₂₂N₀.₅₂ on Ge", "family": "amorphous insulators on silicon, germanium and other cubic channels", "design": {"channel": "Ge", "host": "Zr", "guest": "Hf", "share": 0.2, "nitrogen": 0.3}, "what": "one periodic stack of partly crystallised Zr₀.₈Hf₀.₂O₁.₂₂N₀.₅₂ and Ge(001), with two interfaces", "formula": "Hf9Zr37Ge88N28O66", "method": "A stack is periodic, with two abrupt interfaces on Ge(001), and has no native oxide, interlayer, hydrogen or fixed charge. The insulator has just enough extra anions to take the electrons of the faces' cut bonds. The insulator was melted and quenched between the faces by the learned potential PET-MAD, with every mass set to 25 u, under restraints that keep the channel whole, its back bonds free of anions, the anions apart and the film unpolarised. Then r²SCAN relaxed it for up to about eight steps at one k-point, with the channel's inner planes held, and lined up the two sides by the potentials at their atoms. The insulator's edges are medians over 6 cells of the glass alone, which PET-MAD quenched and r²SCAN relaxed. They are from PBE0 with 1/ε∞ of exact exchange, in one snapshot of PET-MAD's zero-point and 300 K vibrations. The channel's edges are HSE06's at r²SCAN's lattice, with the valence edge raised as spin–orbit coupling raises r²SCAN's. The code is our DFT code, but for the channel's lattice and spin–orbit shift and the glass's ε∞, which are VASP's.", "check_against_measurements": {"summary": "This method failed its check, against internal photoemission from one group on 12 channels and photoemission from seven groups on silicon. Between channels, a change in the insulator's conduction edge over the channel's valence edge was 0.68 eV off (root mean square), where 0.5 was allowed and predicting no change gives 0.70. A change of insulator was 0.69 eV off for electrons, against 0.64, and 0.87 for holes, against 0.92. Without silica, both were about twice as far off as predicting no change. Against internal photoemission, the conduction edges of insulators other than silica lay 0.5 eV too low on silicon, on average, and 0.5 eV too high on germanium. Barriers for holes were 0.7 eV too high on average, and Al₂O₃'s and HfO₂'s on silicon 0.9 to 2.3 eV too high. Nine of the alloy channels weren't compared, SiGe among them. The channel's gap, which the barrier for electrons subtracts, is unchecked, as are the density, the permittivity and the bonds.", "properties": {}}, "caveats": ["The potential feels no long-range field, and it sets where the ions near the interface end up, and so the interface's dipole. Melting eight pairs again in r²SCAN moved their mean barriers by up to 0.7 eV, and the standard errors leave that out.", "A stack has a gap if r²SCAN gives it over 0.3 eV at its one k-point. The others are averaged in, and the mean is unsound if they are the majority.", "By our own rule, a cell is partly crystallised if its cations' strongest Bragg peak is over half a perfect crystal's. Glassy ones have 0.15 to 0.4 of it, and some lie between.", "The hybrid's gaps of these glasses can miss those of real films by about 2 eV either way. Silica's is 9.9 eV against a measured 8.9 (Afanas'ev and Stesmans, 2000)."], "this_stack": {"electron_barrier_ev": 1.319, "hole_barrier_ev": 2.052, "r2scan_gap_at_one_k_point_ev": 0.471}, "mean_of_all_stacks": {"electron_barrier_ev": 1.471, "hole_barrier_ev": 1.901, "percent_with_a_gap": 60.0}, "partly_crystallised": true, "strongest_bragg_peak_of_the_cations": 0.545, "mean_atom_of_the_channel_faces": {"bonds_to_insulator_anions": 1.875, "bonds_to_insulator_cations": 0.062, "bonds_along_the_face": 0.125, "share_with_under_four_bonds": 0.0}, "largest_force_left_ev_angstrom": 0.037, "quench_ps": 13.8, "structure_from_learned_potential": {"lattice_angstrom": [[11.361, 0.0, 0.0], [0.0, 11.361, 0.0], [0.0, 0.0, 31.01]], "sites_fractional": [["Ge", 0.0326, 0.0454, 0.4633], ["Ge", 0.2382, 0.2638, 0.4474], ["Ge", 0.9804, 0.4832, 0.4636], ["Ge", 0.285, 0.7765, 0.4558], ["Ge", 0.4728, 0.0085, 0.4466], ["Ge", 0.7648, 0.3066, 0.4614], ["Ge", 0.5235, 0.5544, 0.4677], ["Ge", 0.6792, 0.7284, 0.463], ["Ge", 0.1086, 0.3914, 0.4077], ["Ge", 0.3651, 0.1418, 0.4022], ["Ge", 0.1241, 0.8848, 0.4165], ["Ge", 0.3807, 0.6262, 0.4117], ["Ge", 0.6175, 0.4008, 0.4146], ["Ge", 0.8688, 0.1381, 0.419], ["Ge", 0.6204, 0.8821, 0.4095], ["Ge", 0.8631, 0.6355, 0.4221], ["Ge", 0.9951, 0.2484, 0.3669], ["Ge", 0.2451, 0.9982, 0.3649], ["Ge", 0.9968, 0.7519, 0.3717], ["Ge", 0.2511, 0.504, 0.3664], ["Ge", 0.5089, 0.2614, 0.3659], ["Ge", 0.7568, 0.0051, 0.3685], ["Ge", 0.5005, 0.7517, 0.3648], ["Ge", 0.7541, 0.5105, 0.3684], ["Ge", 0.125, 0.125, 0.3206], ["Ge", 0.375, 0.375, 0.3206], ["Ge", 0.125, 0.625, 0.3206], ["Ge", 0.375, 0.875, 0.3206], ["Ge", 0.625, 0.125, 0.3206], ["Ge", 0.875, 0.375, 0.3206], ["Ge", 0.625, 0.625, 0.3206], ["Ge", 0.875, 0.875, 0.3206], ["Ge", 0.0, 0.0, 0.2748], ["Ge", 0.25, 0.25, 0.2748], ["Ge", 0.0, 0.5, 0.2748], ["Ge", 0.25, 0.75, 0.2748], ["Ge", 0.5, 0.0, 0.2748], ["Ge", 0.75, 0.25, 0.2748], ["Ge", 0.5, 0.5, 0.2748], ["Ge", 0.75, 0.75, 0.2748], ["Ge", 0.125, 0.375, 0.229], ["Ge", 0.375, 0.125, 0.229], ["Ge", 0.125, 0.875, 0.229], ["Ge", 0.375, 0.625, 0.229], ["Ge", 0.625, 0.375, 0.229], ["Ge", 0.875, 0.125, 0.229], ["Ge", 0.625, 0.875, 0.229], ["Ge", 0.875, 0.625, 0.229], ["Ge", 0.0, 0.25, 0.1832], ["Ge", 0.25, 0.0, 0.1832], ["Ge", 0.0, 0.75, 0.1832], ["Ge", 0.25, 0.5, 0.1832], ["Ge", 0.5, 0.25, 0.1832], ["Ge", 0.75, 0.0, 0.1832], ["Ge", 0.5, 0.75, 0.1832], ["Ge", 0.75, 0.5, 0.1832], ["Ge", 0.125, 0.125, 0.1374], ["Ge", 0.375, 0.375, 0.1374], ["Ge", 0.125, 0.625, 0.1374], ["Ge", 0.375, 0.875, 0.1374], ["Ge", 0.625, 0.125, 0.1374], ["Ge", 0.875, 0.375, 0.1374], ["Ge", 0.625, 0.625, 0.1374], ["Ge", 0.875, 0.875, 0.1374], ["Ge", 0.01, 0.9959, 0.0904], ["Ge", 0.2553, 0.2452, 0.0888], ["Ge", 0.0079, 0.498, 0.0907], ["Ge", 0.2569, 0.7417, 0.0905], ["Ge", 0.5077, 0.9988, 0.089], ["Ge", 0.7517, 0.2447, 0.0895], ["Ge", 0.5129, 0.4919, 0.0897], ["Ge", 0.7529, 0.7463, 0.0902], ["Ge", 0.1428, 0.3843, 0.0428], ["Ge", 0.3859, 0.1226, 0.0413], ["Ge", 0.1408, 0.8713, 0.0446], ["Ge", 0.3975, 0.6264, 0.045], ["Ge", 0.6291, 0.3609, 0.0392], ["Ge", 0.8836, 0.1206, 0.0451], ["Ge", 0.6422, 0.8793, 0.0423], ["Ge", 0.8862, 0.6252, 0.0457], ["Ge", 0.9928, 0.2704, 0.0026], ["Ge", 0.2891, 0.9697, 0.9972], ["Ge", 0.9916, 0.7722, 0.9999], ["Ge", 0.3067, 0.4783, 0.9981], ["Ge", 0.4845, 0.2558, 0.9869], ["Ge", 0.7933, 0.9778, 0.9944], ["Ge", 0.4966, 0.7759, 0.9974], ["Ge", 0.7834, 0.477, 0.001], ["O", 0.2096, 0.0328, 0.9547], ["Hf", 0.5085, 0.5774, 0.8264], ["O", 0.3317, 0.9564, 0.8576], ["O", 0.8611, 0.6459, 0.8847], ["Zr", 0.5099, 0.907, 0.5275], ["Zr", 0.1525, 0.6263, 0.9134], ["Zr", 0.4532, 0.8503, 0.6348], ["N", 0.2783, 0.7381, 0.7953], ["N", 0.3654, 0.9768, 0.7667], ["Zr", 0.4518, 0.1332, 0.6092], ["O", 0.5475, 0.9851, 0.8794], ["Zr", 0.6821, 0.6514, 0.9073], ["O", 0.6618, 0.5526, 0.5894], ["O", 0.3094, 0.4909, 0.6719], ["N", 0.2815, 0.1798, 0.7197], ["N", 0.5137, 0.0834, 0.4976], ["Hf", 0.4843, 0.2536, 0.5176], ["O", 0.8946, 0.8541, 0.839], ["O", 0.7441, 0.8266, 0.9007], ["Zr", 0.4187, 0.7967, 0.7533], ["Zr", 0.2133, 0.0865, 0.7679], ["Zr", 0.9977, 0.5459, 0.7197], ["O", 0.6019, 0.9585, 0.7952], ["O", 0.8943, 0.9219, 0.683], ["O", 0.4779, 0.3512, 0.7102], ["Zr", 0.7481, 0.3103, 0.5707], ["Zr", 0.2321, 0.787, 0.5639], ["Zr", 0.2529, 0.5009, 0.5271], ["N", 0.0025, 0.2022, 0.8614], ["N", 0.0438, 0.7087, 0.9498], ["N", 0.5923, 0.4277, 0.7899], ["O", 0.6333, 0.5102, 0.8692], ["Zr", 0.7093, 0.8556, 0.8367], ["Zr", 0.6376, 0.2701, 0.692], ["Zr", 0.7061, 0.3599, 0.8396], ["N", 0.4051, 0.8744, 0.4718], ["O", 0.2569, 0.2284, 0.8908], ["O", 0.3477, 0.1928, 0.5567], ["N", 0.3241, 0.4518, 0.757], ["Zr", 0.1914, 0.107, 0.5387], ["O", 0.5443, 0.1663, 0.7526], ["O", 0.0914, 0.6887, 0.5928], ["O", 0.2979, 0.7251, 0.7114], ["N", 0.0577, 0.6518, 0.7703], ["Zr", 0.7078, 0.1124, 0.7828], ["O", 0.8783, 0.4304, 0.8524], ["O", 0.0824, 0.4648, 0.8234], ["Zr", 0.1329, 0.1175, 0.908], ["Zr", 0.2247, 0.3565, 0.7037], ["Hf", 0.4311, 0.0648, 0.7066], ["O", 0.7742, 0.0442, 0.8485], ["O", 0.3232, 0.3412, 0.4893], ["O", 0.8201, 0.1609, 0.574], ["O", 0.5393, 0.198, 0.9382], ["O", 0.5595, 0.262, 0.576], ["Zr", 0.9321, 0.0661, 0.7155], ["Hf", 0.4459, 0.319, 0.775], ["N", 0.6588, 0.8039, 0.5153], ["Zr", 0.9678, 0.8062, 0.6427], ["O", 0.2639, 0.9499, 0.547], ["Zr", 0.9423, 0.3283, 0.9027], ["O", 0.284, 0.5543, 0.9479], ["O", 0.7123, 0.3378, 0.6379], ["N", 0.8736, 0.4814, 0.7718], ["O", 0.4186, 0.7779, 0.5626], ["Hf", 0.4537, 0.0494, 0.8224], ["O", 0.0758, 0.7043, 0.859], ["O", 0.3451, 0.1882, 0.8072], ["N", 0.3789, 0.3622, 0.9661], ["O", 0.6373, 0.4993, 0.6932], ["O", 0.0781, 0.3817, 0.7427], ["N", 0.549, 0.1472, 0.6638], ["Zr", 0.9296, 0.8088, 0.9042], ["O", 0.77, 0.1665, 0.72], ["N", 0.087, 0.1563, 0.5891], ["O", 0.4894, 0.8874, 0.6976], ["O", 0.2494, 0.7002, 0.5059], ["O", 0.2839, 0.7546, 0.8944], ["N", 0.4588, 0.5224, 0.5211], ["O", 0.1425, 0.4233, 0.5737], ["N", 0.5278, 0.6488, 0.7585], ["O", 0.3013, 0.5911, 0.5835], ["Zr", 0.9555, 0.0312, 0.8279], ["N", 0.5551, 0.7371, 0.8571], ["O", 0.0066, 0.1778, 0.6731], ["Zr", 0.4599, 0.5365, 0.7063], ["O", 0.7665, 0.6863, 0.7992], ["O", 0.8514, 0.0044, 0.7723], ["O", 0.1118, 0.4409, 0.9087], ["N", 0.1534, 0.1521, 0.4747], ["N", 0.0756, 0.7078, 0.6848], ["O", 0.8544, 0.8781, 0.5896], ["N", 0.894, 0.4216, 0.5974], ["Hf", 0.7538, 0.7448, 0.5704], ["O", 0.7635, 0.2725, 0.8959], ["Zr", 0.4904, 0.619, 0.5814], ["N", 0.876, 0.3857, 0.4905], ["O", 0.2172, 0.2663, 0.6458], ["Zr", 0.224, 0.6363, 0.6495], ["O", 0.1099, 0.9271, 0.7943], ["O", 0.0875, 0.4643, 0.666], ["O", 0.5917, 0.1961, 0.8359], ["Zr", 0.7688, 0.5164, 0.6398], ["N", 0.3419, 0.028, 0.648], ["O", 0.8347, 0.5932, 0.6981], ["Hf", 0.1431, 0.79, 0.7415], ["O", 0.5451, 0.7248, 0.9447], ["O", 0.6024, 0.7685, 0.606], ["N", 0.4004, 0.8815, 0.9695], ["O", 0.8921, 0.3758, 0.9747], ["O", 0.0326, 0.1511, 0.7756], ["O", 0.8654, 0.662, 0.6178], ["N", 0.3508, 0.499, 0.8501], ["Zr", 0.444, 0.839, 0.9014], ["Zr", 0.2257, 0.55, 0.7998], ["Zr", 0.7188, 0.5645, 0.7519], ["Zr", 0.1661, 0.0847, 0.6545], ["Zr", 0.9306, 0.6049, 0.8226], ["O", 0.5155, 0.9807, 0.5891], ["O", 0.7436, 0.0548, 0.9491], ["O", 0.0702, 0.9402, 0.6199], ["Zr", 0.9806, 0.3313, 0.7977], ["O", 0.4508, 0.6481, 0.6489], ["O", 0.6658, 0.2914, 0.5074], ["O", 0.0312, 0.2156, 0.9495], ["O", 0.8089, 0.2545, 0.8003], ["O", 0.2806, 0.7979, 0.6278], ["Zr", 0.2907, 0.3942, 0.9035], ["N", 0.017, 0.0051, 0.5195], ["O", 0.0657, 0.9584, 0.8797], ["N", 0.8973, 0.8765, 0.9702], ["O", 0.1196, 0.9848, 0.7133], ["O", 0.8577, 0.6452, 0.5322], ["Hf", 0.6594, 0.1218, 0.901], ["Zr", 0.9818, 0.5596, 0.5625], ["Zr", 0.0593, 0.3248, 0.6167], ["O", 0.7252, 0.5509, 0.9568], ["Zr", 0.9468, 0.0335, 0.5762], ["Hf", 0.1991, 0.8378, 0.8432], ["N", 0.0848, 0.5307, 0.5039]]}, "structure_after_r2scan": {"lattice_angstrom": [[11.361, 0.0, 0.0], [0.0, 11.361, 0.0], [0.0, 0.0, 31.01]], "sites_fractional": [["Ge", 0.0303, 0.0367, 0.4661], ["Ge", 0.233, 0.2553, 0.4502], ["Ge", 0.9783, 0.4804, 0.4641], ["Ge", 0.283, 0.7709, 0.4575], ["Ge", 0.4703, 0.0022, 0.45], ["Ge", 0.7606, 0.3015, 0.464], ["Ge", 0.518, 0.5469, 0.4691], ["Ge", 0.6755, 0.7212, 0.4646], ["Ge", 0.1099, 0.3873, 0.4091], ["Ge", 0.3654, 0.1378, 0.405], ["Ge", 0.1221, 0.8799, 0.4169], ["Ge", 0.3787, 0.6217, 0.4118], ["Ge", 0.6144, 0.3949, 0.415], ["Ge", 0.8681, 0.1314, 0.4195], ["Ge", 0.6194, 0.8785, 0.4117], ["Ge", 0.8603, 0.6334, 0.4228], ["Ge", 0.9937, 0.2462, 0.368], ["Ge", 0.2438, 0.9967, 0.3663], ["Ge", 0.9941, 0.7493, 0.3715], ["Ge", 0.2489, 0.5015, 0.3663], ["Ge", 0.5059, 0.2579, 0.3664], ["Ge", 0.7532, 0.0017, 0.3688], ["Ge", 0.4994, 0.7506, 0.366], ["Ge", 0.7523, 0.5074, 0.3693], ["Ge", 0.125, 0.125, 0.3206], ["Ge", 0.375, 0.375, 0.3206], ["Ge", 0.125, 0.625, 0.3206], ["Ge", 0.375, 0.875, 0.3206], ["Ge", 0.625, 0.125, 0.3206], ["Ge", 0.875, 0.375, 0.3206], ["Ge", 0.625, 0.625, 0.3206], ["Ge", 0.875, 0.875, 0.3206], ["Ge", 0.0, 0.0, 0.2748], ["Ge", 0.25, 0.25, 0.2748], ["Ge", 0.0, 0.5, 0.2748], ["Ge", 0.25, 0.75, 0.2748], ["Ge", 0.5, 0.0, 0.2748], ["Ge", 0.75, 0.25, 0.2748], ["Ge", 0.5, 0.5, 0.2748], ["Ge", 0.75, 0.75, 0.2748], ["Ge", 0.125, 0.375, 0.229], ["Ge", 0.375, 0.125, 0.229], ["Ge", 0.125, 0.875, 0.229], ["Ge", 0.375, 0.625, 0.229], ["Ge", 0.625, 0.375, 0.229], ["Ge", 0.875, 0.125, 0.229], ["Ge", 0.625, 0.875, 0.229], ["Ge", 0.875, 0.625, 0.229], ["Ge", 0.0, 0.25, 0.1832], ["Ge", 0.25, 0.0, 0.1832], ["Ge", 0.0, 0.75, 0.1832], ["Ge", 0.25, 0.5, 0.1832], ["Ge", 0.5, 0.25, 0.1832], ["Ge", 0.75, 0.0, 0.1832], ["Ge", 0.5, 0.75, 0.1832], ["Ge", 0.75, 0.5, 0.1832], ["Ge", 0.125, 0.125, 0.1374], ["Ge", 0.375, 0.375, 0.1374], ["Ge", 0.125, 0.625, 0.1374], ["Ge", 0.375, 0.875, 0.1374], ["Ge", 0.625, 0.125, 0.1374], ["Ge", 0.875, 0.375, 0.1374], ["Ge", 0.625, 0.625, 0.1374], ["Ge", 0.875, 0.875, 0.1374], ["Ge", 0.0077, 0.996, 0.0913], ["Ge", 0.2526, 0.2456, 0.0896], ["Ge", 0.0059, 0.498, 0.0916], ["Ge", 0.254, 0.7422, 0.0917], ["Ge", 0.5055, 0.9986, 0.0899], ["Ge", 0.7488, 0.2446, 0.0907], ["Ge", 0.5102, 0.4922, 0.0907], ["Ge", 0.7508, 0.746, 0.0914], ["Ge", 0.1342, 0.3796, 0.0433], ["Ge", 0.3777, 0.1178, 0.0427], ["Ge", 0.1317, 0.8661, 0.0455], ["Ge", 0.3892, 0.6224, 0.0464], ["Ge", 0.621, 0.3572, 0.0407], ["Ge", 0.875, 0.1154, 0.0464], ["Ge", 0.6338, 0.8734, 0.0434], ["Ge", 0.8803, 0.622, 0.047], ["Ge", 0.981, 0.2657, 0.0052], ["Ge", 0.2781, 0.9652, 0.9996], ["Ge", 0.9827, 0.7661, 0.0013], ["Ge", 0.2956, 0.475, 0.0006], ["Ge", 0.4731, 0.2516, 0.9897], ["Ge", 0.7836, 0.9705, 0.9969], ["Ge", 0.4849, 0.7709, 0.9994], ["Ge", 0.773, 0.4743, 0.0044], ["O", 0.1943, 0.027, 0.9579], ["Hf", 0.4841, 0.5645, 0.8295], ["O", 0.3134, 0.9444, 0.8606], ["O", 0.8425, 0.6343, 0.8873], ["Zr", 0.5034, 0.8948, 0.5311], ["Zr", 0.135, 0.613, 0.9144], ["Zr", 0.4438, 0.8353, 0.6377], ["N", 0.2581, 0.7215, 0.7974], ["N", 0.3459, 0.9632, 0.7699], ["Zr", 0.4404, 0.1163, 0.6112], ["O", 0.5284, 0.9733, 0.8824], ["Zr", 0.6635, 0.639, 0.9096], ["O", 0.6449, 0.5307, 0.5929], ["O", 0.2839, 0.4814, 0.6754], ["N", 0.2574, 0.1609, 0.7206], ["N", 0.5064, 0.0738, 0.5024], ["Hf", 0.4777, 0.2437, 0.5205], ["O", 0.8754, 0.842, 0.841], ["O", 0.7263, 0.8145, 0.9031], ["Zr", 0.4015, 0.7837, 0.7561], ["Zr", 0.1933, 0.0739, 0.771], ["Zr", 0.977, 0.5334, 0.7233], ["O", 0.5832, 0.9471, 0.7985], ["O", 0.8754, 0.9021, 0.6866], ["O", 0.4589, 0.3363, 0.7133], ["Zr", 0.7366, 0.2959, 0.5748], ["Zr", 0.2216, 0.7763, 0.5647], ["Zr", 0.241, 0.4882, 0.5297], ["N", 0.9834, 0.1946, 0.8644], ["N", 0.0288, 0.6985, 0.9512], ["N", 0.5714, 0.4163, 0.794], ["O", 0.6047, 0.4965, 0.8736], ["Zr", 0.6902, 0.842, 0.8387], ["Zr", 0.6214, 0.2576, 0.6952], ["Zr", 0.6829, 0.3475, 0.8439], ["N", 0.3977, 0.8709, 0.4748], ["O", 0.241, 0.2165, 0.8951], ["O", 0.3388, 0.1864, 0.5601], ["N", 0.3107, 0.4392, 0.7594], ["Zr", 0.1862, 0.0977, 0.542], ["O", 0.5262, 0.1533, 0.7559], ["O", 0.081, 0.6802, 0.5951], ["O", 0.281, 0.7178, 0.713], ["N", 0.0375, 0.6422, 0.773], ["Zr", 0.6903, 0.1006, 0.7857], ["O", 0.8532, 0.4182, 0.856], ["O", 0.0548, 0.4625, 0.8311], ["Zr", 0.114, 0.1073, 0.9112], ["Zr", 0.2031, 0.3433, 0.7066], ["Hf", 0.4133, 0.0517, 0.7091], ["O", 0.7559, 0.033, 0.8512], ["O", 0.3146, 0.332, 0.4933], ["O", 0.8154, 0.1484, 0.5765], ["O", 0.5238, 0.1883, 0.9414], ["O", 0.5514, 0.248, 0.5789], ["Zr", 0.9134, 0.0489, 0.7177], ["Hf", 0.4294, 0.3065, 0.7778], ["N", 0.6498, 0.7919, 0.5174], ["Zr", 0.9536, 0.7922, 0.6454], ["O", 0.2584, 0.9413, 0.5513], ["Zr", 0.9203, 0.3183, 0.906], ["O", 0.2673, 0.5499, 0.951], ["O", 0.7032, 0.3223, 0.6423], ["N", 0.8548, 0.4702, 0.7745], ["O", 0.4091, 0.7668, 0.5649], ["Hf", 0.4347, 0.0378, 0.825], ["O", 0.0549, 0.7007, 0.8623], ["O", 0.3248, 0.1756, 0.8093], ["N", 0.3661, 0.3572, 0.9696], ["O", 0.6182, 0.4829, 0.6966], ["O", 0.0749, 0.3824, 0.7537], ["N", 0.5303, 0.1369, 0.6669], ["Zr", 0.9127, 0.7986, 0.9062], ["O", 0.7515, 0.1509, 0.7229], ["N", 0.0798, 0.1406, 0.5922], ["O", 0.4741, 0.8751, 0.7007], ["O", 0.2421, 0.693, 0.5065], ["O", 0.2663, 0.7424, 0.8963], ["N", 0.4514, 0.5163, 0.5219], ["O", 0.1245, 0.416, 0.5782], ["N", 0.5083, 0.6345, 0.761], ["O", 0.2903, 0.5804, 0.5848], ["Zr", 0.9366, 0.0194, 0.8304], ["N", 0.535, 0.7251, 0.8592], ["O", 0.9894, 0.16, 0.6755], ["Zr", 0.4395, 0.5215, 0.7093], ["O", 0.7439, 0.6756, 0.8021], ["O", 0.8328, 0.9918, 0.7752], ["O", 0.0976, 0.4267, 0.9145], ["N", 0.1446, 0.1477, 0.4781], ["N", 0.0612, 0.6903, 0.687], ["O", 0.8445, 0.8643, 0.5914], ["N", 0.8784, 0.4089, 0.5992], ["Hf", 0.745, 0.7316, 0.5723], ["O", 0.7447, 0.2596, 0.8999], ["Zr", 0.4794, 0.6054, 0.583], ["N", 0.875, 0.3804, 0.49], ["O", 0.199, 0.256, 0.6486], ["Zr", 0.2148, 0.6326, 0.6515], ["O", 0.0913, 0.916, 0.7978], ["O", 0.054, 0.4294, 0.6733], ["O", 0.5715, 0.1842, 0.8396], ["Zr", 0.7526, 0.5022, 0.6429], ["N", 0.3294, 0.0148, 0.65], ["O", 0.8145, 0.5844, 0.7011], ["Hf", 0.1253, 0.7788, 0.7433], ["O", 0.5301, 0.7152, 0.9473], ["O", 0.593, 0.749, 0.6078], ["N", 0.3865, 0.8739, 0.972], ["O", 0.8793, 0.3707, 0.9784], ["O", 0.013, 0.1407, 0.7791], ["O", 0.8527, 0.646, 0.6199], ["N", 0.3238, 0.489, 0.853], ["Zr", 0.4252, 0.8282, 0.9039], ["Zr", 0.2008, 0.5312, 0.8009], ["Zr", 0.6988, 0.5546, 0.7545], ["Zr", 0.153, 0.073, 0.6581], ["Zr", 0.9117, 0.5961, 0.8254], ["O", 0.5114, 0.9644, 0.5934], ["O", 0.7263, 0.0434, 0.952], ["O", 0.0544, 0.9289, 0.6243], ["Zr", 0.9593, 0.3215, 0.8028], ["O", 0.4325, 0.6366, 0.6514], ["O", 0.6601, 0.2868, 0.51], ["O", 0.012, 0.2051, 0.9525], ["O", 0.7871, 0.2448, 0.8034], ["O", 0.2703, 0.7905, 0.6289], ["Zr", 0.2732, 0.3819, 0.9076], ["N", 0.0141, 0.9899, 0.5216], ["O", 0.0442, 0.9505, 0.883], ["N", 0.8871, 0.8702, 0.9725], ["O", 0.1001, 0.9679, 0.7169], ["O", 0.8461, 0.6311, 0.5342], ["Hf", 0.6416, 0.1082, 0.9039], ["Zr", 0.9701, 0.5466, 0.5654], ["Zr", 0.0413, 0.3097, 0.6194], ["O", 0.7125, 0.545, 0.9599], ["Zr", 0.9393, 0.0193, 0.578], ["Hf", 0.1827, 0.8249, 0.8451], ["N", 0.0775, 0.5229, 0.507]]}, "definitions": "The barrier for holes is the channel's valence edge less the insulator's, and that for electrons is the insulator's conduction edge less the channel's. By our own rule, the glass's valence edge passes over one filled level for every 20 anions, which in oxides usually puts it 0.2 to 0.7 eV under the highest, and with nitrogen can put it further. Its conduction edge passes over up to as many empty levels that are spread over fewer than ten atoms.", "run_times": ["r²SCAN and HSE06 on the channel's crystal in our DFT code (8 atoms): 44 s on 16 vCPUs (Intel Xeon).", "melt, quench and vibrations of the glass with PET-MAD, 6 runs (96 atoms): 1,234 to 2,062 s each on 4 vCPUs (AMD EPYC, Intel Xeon).", "r²SCAN relaxation of the glass in our DFT code, 6 runs (96 atoms): 210 to 703 s each on 16 vCPUs (AMD EPYC, Intel Xeon).", "levels of the glass in our DFT code, once with HSE06 and twice with dielectric-dependent PBE0, 6 runs (96 atoms): 245 to 537 s each on 16 vCPUs (AMD EPYC, Intel Xeon).", "melt and quench of the insulator on the channel with PET-MAD, 10 runs (228 atoms): 616 to 1,154 s each on 16 vCPUs (AMD EPYC, Intel Xeon).", "r²SCAN relaxation of the stack in our DFT code, 10 runs (228 atoms): 273 to 1,086 s each on 16 vCPUs (AMD EPYC, Intel Xeon)."]}